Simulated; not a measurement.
{"formula": "CuMnBr5", "space_group": "C2/c", "property": "orbital make-up of the electronic states", "method": {"name": "r²SCAN+U+rVV10 (U = 3 eV on Cu and 1.7 eV on Mn), with Löwdin's projections of the states", "program": "our DFT code", "known_error": "In our tests on eleven compounds of Cr to Ni, VASP's U, which acts on other orbitals than our DFT code's, gave the d states 1 to 9 points more of the valence edge, in one made the lowest empty state another band's, and moved the d states' centre up by up to 0.4 eV and the anion's p down by up to 0.6 in the five where those were compared, while another choice of orbitals often changes a share by 10 to 60% of itself."}, "notes": ["Our DFT code projects the states on free atoms' orbitals, made orthogonal by Löwdin's method, and our own script averages over energy, so counts and shares are approximate.", "A shell's centre is the mean energy of the middle 80% of its filled states, over all its element's atoms, and its marks are the means around their 10% and 90% points. Its count includes its share of the bonds, so a formally empty shell has one too.", "Energies are from the Fermi level, and states are counted down to −12 eV, or −17 for Br 4p. A shell may have gaps between its marks, so its centre is a mean and needn't be a level. Weight in a distant band can pull a mark far out, and the centre too.", "The U lowers the filled states of the shell that it acts on and raises the empty ones, so these figures depend on its size.", "Densities of states are of both spins, and are converged to about 5%, except beside narrow peaks and in dips. Those at the Fermi level are averaged over about 0.1 eV, so beside a steep edge they take in its tail.", "The rest of the states lies in shells that aren't named, such as most elements' outer s, or in no orbital, as between the atoms. Most metals' empty p shells aren't projected on, so their neighbours' counts and shares take in part of that weight.", "These states are calculated without spin–orbit coupling, which would split Br 4p.", "The remaining notes are on the crystal's structure and ground state.", "r²SCAN+U+rVV10 can choose the wrong magnetic order, or give one to a crystal that really has none."], "caution": "The crystal's structure or ground state is in some doubt; see the notes after the results.", "structure": {"cell": {"a": 6.988, "b": 12.179, "c": 9.424, "beta": 110.04}, "sites": [["Cu", "4e", 0, 0.2281, 0.25], ["Mn", "4c", 0.25, 0.25, 0], ["Br", "4e", 0, 0.8389, 0.25], ["Br", "8f", 0.0376, 0.3587, 0.4461], ["Br", "8f", 0.1716, 0.0958, 0.1443]], "relaxed_in": "r²SCAN+U+rVV10 (U = 3 eV on Cu and 1.7 eV on Mn)", "starting_structure": "a calculated one from the Alexandria database"}, "values": {"filled_shells": {"Cu 3d": {"electrons_per_atom": 9.5, "centre_eV": -3.7, "lower_mark_eV": -5.1, "upper_mark_eV": -2.0}, "Mn 3d": {"electrons_per_atom": 5.2, "centre_eV": -4.06, "lower_mark_eV": -4.9, "upper_mark_eV": -1.9}, "Br 4p": {"electrons_per_atom": 5.4, "centre_eV": -2.26, "lower_mark_eV": -4.5, "upper_mark_eV": -0.7}}, "states_at_the_fermi_level_per_eV_per_atom": 0.33, "mean_states_per_eV_per_atom_in_ranges_from_the_fermi_level": {"−1.5 to 0 eV": 1.01, "−0.3 to 0 eV": 0.28, "0 to 0.3 eV": 0.37, "0 to 1.5 eV": 0.19}, "shares_at_the_fermi_level_percent": {"Br 4p": 76, "Mn 3d": 21, "Cu 3d": 2, "the rest": 1}, "states_at_the_fermi_level_per_eV_per_atom_of_its_element": {"Cu 3d": 0.04, "Mn 3d": 0.48, "Br 4p": 0.35}}, "ground_state": {"method": "r²SCAN+U+rVV10", "program": "our DFT code", "energy_above_hull_meV_per_atom": 90, "magnetic_order": "ferrimagnetic"}, "notes_on_the_results": {"notes": ["Within 1.5 eV of the Fermi level the density of states, per eV and atom and averaged over about 0.1 eV, is highest (1.46) at −0.80 eV. Within 1.5 eV of the Fermi level it is lowest (0.000) at the upper end of that range.", "The remaining notes are on the crystal's structure and ground state.", "The electrons with a U may settle in several states, and this is the lowest that a search found in this cell.", "The crystal comes out as a metal with its U, which suits insulators: a U favours moments, and an order of charges or orbitals that would open a gap can be missed."]}, "run_times": {"this_property": ["Our DFT code, r²SCAN+U+rVV10 single point with density of states (14 atoms, 144 k-points, 1,152-point k-mesh for the density of states, spin-polarised): 5.5 min on 16 vCPUs (Intel Xeon)."]}}